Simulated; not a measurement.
{"formula": "YV6Ge6", "space_group": "P6/mmm", "property": "optical response and colour of a metal", "method": {"name": "r²SCAN", "program": "dft", "known_error": "In our tests on 21 metals, its reflectance near 633 nm missed the measured one by 4 percentage points in the median, but by 19 to 28 in copper, TiN and AuAl₂, and in an earlier test by 38 in VN."}, "notes": ["The spectrum is that of independent particles, without local fields or spin–orbit coupling. The free electrons' damping isn't calculated, but taken as 0.1 eV. The transitions between bands are smeared by 0.1 eV, and their lifetimes, which would smooth peaks and dips, are left out.", "A reflectance is a flat surface's at normal incidence, and the colour is that of its mirror reflection in daylight. They and ε are means over polarisations. The film is free-standing and has that mean ε, and the sunlight is AM1.5G. The sphere is far smaller than the wavelength, and a value for a range is a mean over photon energy.", "The lowest plasmon is taken as the first energy at which ε₁ rises through zero with an ε₂ under 2, or under 5 if that zero is sharp. The strongest peak of energy loss can lie far higher. Over 8 eV ε₁ often grazes zero, so the plasmon can be many eV wide, and another zero could have counted. Its energy hasn't been tested against measurement."], "values": {"unscreened_plasma_energy_of_free_electrons_eV": 2.33, "least_unscreened_plasma_energy_over_polarisations_eV": 1.33, "polarisation_of_plasmon_and_onset": "across c", "lowest_plasmon_eV": 18.91, "interband_onset_eV": null, "reflectance_percent": {"450 nm": 44, "550 nm": 45, "633 nm": 48, "650 nm": 49}, "permittivity_at_633_nm": {"ε1": 3.7, "ε2": 17}, "interband_ε2": {"0.5 eV": 62, "0.75 eV": 59, "1 eV": 42, "1.25 eV": 32, "1.5 eV": 23, "2 eV": 17, "3 eV": 14, "5 eV": 16}, "colour_CIELAB": {"L*": 73, "a*": 1, "b*": 2, "C*": 2}, "sunlight_absorbed_by_an_opaque_piece_percent": 46, "daylight_through_a_10_nm_film_percent": 27, "width_of_hyperbolic_range_eV": 0.0, "absorption_of_a_small_sphere_in_water_um2_per_um3": {"400 to 700 nm": 13, "700 to 1350 nm": 5.3}, "mean_interband_ε2_from_800_to_2500_nm": 43}, "structure": {"cell": {"a": 5.225, "c": 8.429}, "sites": [["Y", "1a", 0, 0, 0], ["V", "6i", 0.5, 0, 0.2516], ["Ge", "2c", "1/3", "2/3", 0], ["Ge", "2d", "1/3", "2/3", 0.5], ["Ge", "2e", 0, 0, 0.3406]], "relaxed_in": "r²SCAN", "starting_structure": "a guess, made by putting other elements into another crystal's structure, and relaxing or resizing it with learned potentials"}, "ground_state": {"method": "r²SCAN", "program": "dft", "energy_above_hull_meV_per_atom": 0, "magnetic_order": "none"}, "notes_on_the_results": {"notes": ["The free electrons' plasma energy is 2.33 eV (2.7 across c and 1.3 along c). The plasmon is given for light polarised across c, where the crystal conducts best. That polarisation's ε₁ first rises through zero at 0.31 eV, but with an ε₂ of 68 that is too damped to count as a plasmon. The lowest zero that is sharp, or has little loss, is the plasmon at 18.91 eV.", "Up to 8 eV, the mean ε₂ of the transitions between bands has a local peak of 62 at 0.6 eV. For light polarised across c, the ε₂ of the transitions between bands is already over 1 at 0.3 eV, the lowest energy that is looked at, so no onset is given. A clear window, in which it stays under 1 just above the plasmon, is looked for only where the plasmon lies under 5 eV.", "At 633 nm, depending on the polarisation, it reflects 47% across c and 51% along c, a contrast of 4 points.", "The absorption of a small sphere of it in water has no strong, clear peak between 0.5 and 5 eV, but rises to 34 μm² per μm³ by 5 eV. The sphere's plasmon needs ε₁ near −3.5 and a small ε₂.", "From 0.79 eV to 1.56 eV, ε₁ is negative for one polarisation and positive for another, and that is the widest of several such stretches. But to count as hyperbolic it has to be larger in size than ε₂ in both, and no such range is 0.05 eV wide. Within that stretch it comes nearest at 1.24 eV, where ε is −3.8 + 30i across c and 5.8 + 38i along c."]}, "run_times": {"this_property": ["r²SCAN single point with independent-particle optics (13 atoms, 405 k-points, 183 bands, k·p interpolation between the k-points): 2.2 min on 4 vCPUs (AMD EPYC)."]}}